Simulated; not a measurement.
{"defect": "a vacancy of O", "place": "5.9 Å into the amorphous SiO₂ from interface 2, orthorhombic HfO₂(100) over amorphous SiO₂", "stack": "orthorhombic HfO₂(100) on amorphous SiO₂", "series": ["the O vacancy in a stack of orthorhombic HfO₂(100) on amorphous SiO₂, by its depth at interface 2, orthorhombic HfO₂(100) over amorphous SiO₂"], "model": "The clean cell has 261 atoms and is 11.3 × 11.3 Å in the plane. It repeats 13 Å of orthorhombic HfO₂ and 13 Å of amorphous SiO₂, with no vacuum. The periodic stack has 13 Å of orthorhombic HfO₂(100), at its own lattice, and 13 Å of amorphous SiO₂, with two abrupt interfaces and no hydrogen. The crystal's longest axis is normal to the interfaces, so it is polarised along them, and not across them. The glass was melted and quenched between the crystal's faces, with springs to keep the crystal whole, on the learned potential NEP89, and then annealed on the learned potential PET-MAD, while a restraint kept the layers from polarising along the normal. This one was chosen from 8 that r²SCAN relaxed, by their energies, gaps, built-in fields and odd coordinations. r²SCAN aged it by keeping whichever of 210 local disturbances lowered it, and relaxed its atoms and its period. It is one model of many possible local structures.", "method": "Plane-wave PAW DFT in our DFT code, with waves that fade out about a cutoff of 510 eV and end at 561, the one k-point (¼, ¼, ¼) and 0.01 eV of Gaussian smearing. The meta-GGA r²SCAN and the screened hybrid HSE06 each relaxed all the atoms, at a fixed lattice. The learned potential PET-MAD, which knows no charge, relaxed 48 starts near this site and proposed 14 forms. Rough neutral single points, and then the relaxed states' orbitals, suggested which charges could be stable with the Fermi level between about -0.5 and 7.0 eV on HSE06's scale below. No charge past ±4 was tried, nor past ±2 in a cell that differs from the clean one only by an O atom or an added H. r²SCAN relaxed the likeliest forms, and some that were built by rule, with the charge +2, +1 or 0. In each charge that it held, it also relaxed any new form among the lowest two that another learned potential found from those forms and 32 or more distortions. That search had two rounds, whose starts and forms are counted together, repeats included. The second had more and other distortions, and handed up to twice as many forms to r²SCAN. HSE06 relaxed the lowest of them and further starts, with the charge +2, +1 or 0. Each charge's lowest state was then solved again, in every functional, with a free spin and a search for lower electronic states. A charge counts only if it stays at the defect. Its periodic images are removed by this study's own solution of Komsa and Pasquarello's model, with a Gaussian charge and a fitted dipole between layers of calculated permittivity, lined up at the far atoms. As a check, HSE06 relaxed each state again in a cell of twice the area, without that search. A layer's band edges are calculated apart, in the same functional on a k-mesh, and lined up by the potential at its inner atoms. They are the bulk material's, and lack a thin layer's confinement, though a monolayer's are those of the lone sheet. A crystal's have r²SCAN's shift from spin–orbit coupling, which nothing else has, and a glass's lie in the tails of its bands. No energy has vibrations or temperature.", "known_errors": "Against 10 measured levels of dangling bonds at Si and SiC under SiO₂, HSE06 was 0.58 eV off on average (28% of the gap). That failed our check, as it did no better between like cases than predicting no change. On Si its +1/0 levels were on average 0.31 eV too low (28%), and its 0/−1 levels 0.13 eV too high (12%). On SiC those of a C adatom over a second-layer C, which may not be the measured centre, were 2.01 eV too high (62%). Against 46 measured levels of main-group defects in bulk crystals, placed in the middle of such stacks' channels, HSE06 gave a value for 43, and was 0.13 eV off on average (7% of the gap). That missed our marks, but beat predicting no change between like cases. Against 24 measured levels of transition metals placed likewise, HSE06 was 0.18 eV off on average (13% of the gap). That passed our check. Against 9 measured levels in insulators, which are less surely assigned, HSE06 gave a value for 7, and was 0.54 eV off on average (8% of the insulator's calculated gap), mostly too low. That missed our marks, but beat predicting no change between like cases. Against 36 measured valence offsets at insulators, HSE06 was 0.73 eV off on average (36% of their size), mostly too low. That missed our marks, but beat predicting no change between like cases. HSE06's isotropic hyperfine couplings were a median of 22% from 9 measured ones. That missed our marks, but beat predicting no change between like cases. This stack's HSE06 barrier for holes from orthorhombic HfO₂ into amorphous SiO₂, as a mean over its interfaces, is 0.52 eV (52%) under the median of 2 laboratories' measurements. A 4×4 k-mesh moved r²SCAN's formation energies of seven defects by up to 0.03 eV (about 1%) in a stack on Si that is 12 Å wide, and a Si vacancy's by 0.18 eV (about 5%) in one of 11 Å. The search for forms had one round unless the method says two, and it can miss a lower one, above all in a glass. After one round, a harder search put some charge over 0.1 eV lower in r²SCAN in 18 of 70 random defects, by 0.55 eV on average (19% of those formation energies) and up to 1.3. After two, a third round did so in 8 of 50 others, by 0.47 eV on average (23% of those formation energies) and up to 1.0. A state with fewer than two unpaired electrons had our DFT code's light search for lower electronic states, and its standard one lowered none of 180 such states. In 139 defects, VASP's r²SCAN levels on the same structures differed by 0.02 eV on average (0.8% of the first layer's HSE06 gap).", "notes": ["The defect may have further levels in its own layer's wider gap, since a charge whose orbital lies in the bands of orthorhombic HfO₂ can't be kept on it here."], "conventions": "Edges, levels and orbitals count from each functional's own valence edge of orthorhombic HfO₂, where that layer comes nearest to the defect. A formation energy has the Fermi level there, and exchanges atoms with O₂ molecules. Atoms keep their numbers in the clean stack. The near atoms' places count from the defect's centre, with z across the layers. Each is at its periodic image nearest that, so a bond may cross the cell's edge. An IAO charge is an atom's charge in our DFT code's intrinsic atomic orbitals. A distortion includes any shift of whole layers against each other, which so small a cell can exaggerate.", "the_site_in_the_clean_stack_in_HSE06": {"atoms": [{"atom": "O228", "bonds_angstrom": ["Si 1.583", "Si 1.584"], "bond_angles_degrees": [171.0], "iao_charge": -0.93}], "distances_between_its_neighbours_angstrom": [3.16]}, "band_edges_eV": {"HSE06": {"orthorhombic HfO₂": {"valence": 0.0, "conduction": 6.03}, "amorphous SiO₂": {"valence": -0.51, "conduction": 6.96}}, "HISS": {"orthorhombic HfO₂": {"valence": 0.0, "conduction": 6.91}, "amorphous SiO₂": {"valence": -0.55, "conduction": 7.99}}, "TASK": {"orthorhombic HfO₂": {"valence": 0.0, "conduction": 5.81}, "amorphous SiO₂": {"valence": -0.51, "conduction": 7.99}}, "r²SCAN": {"orthorhombic HfO₂": {"valence": 0.0, "conduction": 4.89}, "amorphous SiO₂": {"valence": -0.44, "conduction": 5.92}}, "G₀W₀ from HSE06, in the bulk crystal, on HSE06's scale, with no like correction to the defect's levels": {"known_error": "G₀W₀'s edges aren't shown to be better than the hybrids'. It has no vertex terms or vibrations, its gap of Si is 1.41 eV, or 26% over the 1.12 measured at room temperature, and a start from r²SCAN made seven crystals' gaps 6 to 15% narrower.", "orthorhombic HfO₂": {"valence": -0.82, "conduction": 6.08}}}, "lowest held charges as the Fermi level rises through the gap of orthorhombic HfO₂": {"HSE06": ["+2", "0"], "HISS": ["+2", "0"], "TASK": ["+2", "0"], "r²SCAN": ["+2", "0"]}, "charge_transition_levels": [{"charges": "+2/+1", "eV": {"HSE06": 2.35, "HISS": 2.97, "TASK": 1.52, "r²SCAN": 1.5}, "against orthorhombic HfO₂": {"in the gap": ["HSE06", "HISS", "TASK", "r²SCAN"]}, "in_HSE06": {"both_charges_can_be_the_lowest": false, "mass_weighted_distortion_angstrom_root_u": 12.4, "note": "The two charges differ in their bonds, so the distortion and any relaxation energy include that rebonding, which may have a barrier.", "from the edges of orthorhombic HfO₂, eV": {"over_valence": 2.35, "under_conduction": 3.68}, "from the edges of amorphous SiO₂, eV": {"over_valence": 2.86, "under_conduction": 4.61}, "at the fixed atoms of charge +2": {"vertical_level_eV": 5.25, "relaxation_energy_eV": 2.9}, "eV in a cell of twice the area": 2.35}}, {"charges": "+2/0", "eV": {"HSE06": 1.53, "HISS": 2.14, "TASK": 0.86, "r²SCAN": 0.77}, "against orthorhombic HfO₂": {"in the gap": ["HSE06", "HISS", "TASK", "r²SCAN"]}, "in_HSE06": {"both_charges_can_be_the_lowest": true, "mass_weighted_distortion_angstrom_root_u": 14.0, "note": "The two charges differ in their bonds, so the distortion and any relaxation energy include that rebonding, which may have a barrier.", "from the edges of orthorhombic HfO₂, eV": {"over_valence": 1.53, "under_conduction": 4.5}, "from the edges of amorphous SiO₂, eV": {"over_valence": 2.04, "under_conduction": 5.43}, "eV in a cell of twice the area": 1.53}}, {"charges": "+1/0", "eV": {"HSE06": 0.71, "HISS": 1.32, "TASK": 0.2, "r²SCAN": 0.05}, "against orthorhombic HfO₂": {"in the gap": ["HSE06", "HISS", "TASK", "r²SCAN"]}, "in_HSE06": {"both_charges_can_be_the_lowest": false, "mass_weighted_distortion_angstrom_root_u": 2.6, "note": "The two charges differ in their bonds, so the distortion and any relaxation energy include that rebonding, which may have a barrier.", "from the edges of orthorhombic HfO₂, eV": {"over_valence": 0.71, "under_conduction": 5.32}, "from the edges of amorphous SiO₂, eV": {"over_valence": 1.22, "under_conduction": 6.25}, "at the fixed atoms of charge +1": {"vertical_level_eV": 3.0, "relaxation_energy_eV": 2.29}, "eV in a cell of twice the area": 0.7}}], "U = E(q+1) + E(q−1) − 2E(q), in eV, by q": {"+1": {"HSE06": -1.64, "HISS": -1.65, "TASK": -1.32, "r²SCAN": -1.45}}, "charge_states": [{"charge": "+2", "formation_energy_eV": {"HSE06": 1.96, "HISS": 1.16, "r²SCAN": 3.66}, "in_HSE06": {"net_spin_moment_mu_B": 0, "atoms": [{"atom": "Si173", "bonds_angstrom": {"O148": 1.577, "O231": 1.587, "O221": 1.593, "O219": 1.803}, "bond_angles_degrees": [103.4, 108.8, 110.4, 110.5, 111.7, 111.7], "iao_charge": 1.84, "iao_charge_in_the_clean_stack": 1.86}, {"atom": "Si167", "bonds_angstrom": {"O202": 1.549, "O204": 1.552, "O234": 1.553}, "bond_angles_degrees": [113.1, 122.7, 124.2], "iao_charge": 1.92, "iao_charge_in_the_clean_stack": 1.86}], "distances_across_the_defect_angstrom": {"Si173–Si167": 4.85}, "new_bonds_angstrom": {"Si173–O219": 1.8}, "largest_move_of_a_host_atom_angstrom": {"within 5 Å": 1.3, "beyond": 0.32}, "localised_orbitals": [{"eV": 4.49, "spin": "both", "filling": 0.0, "share_on_the_near_atoms": 0.83, "largest_shares": {"Si167": 0.4, "O234": 0.12, "O202": 0.11, "O204": 0.09}}, {"eV": 5.16, "spin": "both", "filling": 0.0, "share_on_the_near_atoms": 0.83, "largest_shares": {"Si167": 0.47, "O234": 0.11, "O202": 0.11, "O204": 0.09}}], "included_correction_for_periodic_images_eV": 0.61, "near_atoms_angstrom": {"Si167": [1.94, -0.47, -0.06], "O234": [2.09, 0.45, 1.18], "O202": [2.0, 0.02, -1.53], "O204": [1.7, -2.0, 0.05], "O221": [-2.16, 0.99, 1.21], "Si173": [-2.83, 0.42, -0.12], "O231": [-2.61, -1.15, -0.24], "O148": [-2.3, 1.15, -1.41], "O253": [0.28, -1.61, -2.57], "O149": [-0.41, 3.11, -1.33], "Si186": [1.68, -0.87, -2.94], "Si182": [-1.46, 2.27, -2.23], "O210": [-0.63, 1.53, -3.38], "Si160": [2.99, 0.7, 2.57], "Si164": [-3.12, -2.37, -1.21], "Si184": [-2.78, 1.76, 2.5], "O218": [-2.37, -2.16, -2.64], "O219": [-4.58, 0.74, 0.12]}}, "change of HSE06's formation energy in a cell of twice the area, eV": -0.14, "higher_forms_without_the_electronic_search": {"HSE06": [{"eV_higher": 0.16, "net_spin_moment_mu_B": 0, "new_bonds_angstrom": {"Si167–O189": 1.95, "Si173–O219": 1.8}}], "r²SCAN": [{"eV_higher": 0.17, "net_spin_moment_mu_B": 0, "new_bonds_angstrom": {"Si167–O189": 1.97, "Si173–O219": 1.81}}]}}, {"charge": "+1", "formation_energy_eV": {"HSE06": 4.31, "HISS": 4.13, "r²SCAN": 5.16}, "in_HSE06": {"net_spin_moment_mu_B": 1, "atoms": [{"atom": "Si173", "bonds_angstrom": {"O148": 1.576, "O221": 1.576, "O231": 1.586}, "bond_angles_degrees": [112.1, 115.1, 116.3], "iao_charge": 1.63, "iao_charge_in_the_clean_stack": 1.86}, {"atom": "Si167", "bonds_angstrom": {"O204": 1.572, "O234": 1.58, "O202": 1.589}, "bond_angles_degrees": [107.6, 117.5, 118.9], "iao_charge": 1.62, "iao_charge_in_the_clean_stack": 1.86}], "distances_across_the_defect_angstrom": {"Si173–Si167": 2.94}, "largest_move_of_a_host_atom_angstrom": {"within 5 Å": 0.42, "beyond": 0.14}, "hirshfeld_spins": {"Si173": 0.33, "Si167": 0.32, "O148": 0.06, "O202": 0.06}, "hyperfine_couplings_MHz": [{"atom": "Si173", "isotope": "Si-29", "isotropic": -268.3, "principal_values": [-316.1, -244.5, -244.4]}, {"atom": "Si167", "isotope": "Si-29", "isotropic": -249.6, "principal_values": [-296.6, -226.4, -225.7]}, {"atom": "O234", "isotope": "O-17", "isotropic": -48.5, "principal_values": [-64.4, -40.7, -40.2]}, {"atom": "O231", "isotope": "O-17", "isotropic": -40.8, "principal_values": [-56.1, -33.3, -32.9]}], "localised_orbitals": [{"eV": -0.68, "spin": "up", "filling": 1.0, "share_on_the_near_atoms": 0.48, "largest_shares": {"Si173": 0.14, "Si167": 0.13, "O148": 0.04, "O202": 0.04}}, {"eV": 2.08, "spin": "down", "filling": 0.0, "share_on_the_near_atoms": 0.96, "largest_shares": {"Si173": 0.31, "Si167": 0.3, "O148": 0.07, "O202": 0.06}}, {"eV": 6.07, "spin": "up", "filling": 0.0, "share_on_the_near_atoms": 0.85, "largest_shares": {"Si173": 0.26, "Si167": 0.26, "O231": 0.06, "O202": 0.06}}], "included_correction_for_periodic_images_eV": 0.17, "near_atoms_angstrom": {"Si173": [-1.45, -0.02, 0.06], "Si167": [1.48, -0.37, 0.02], "O148": [-1.58, 0.88, -1.23], "O202": [1.85, 0.07, -1.46], "O234": [1.96, 0.53, 1.23], "O221": [-1.81, 0.77, 1.37], "O231": [-2.06, -1.48, -0.07], "O204": [1.71, -1.92, 0.12], "O253": [0.31, -1.62, -2.59], "Si182": [-1.19, 2.19, -2.1], "O149": [-0.18, 3.14, -1.28], "Si186": [1.7, -0.82, -2.86], "O210": [-0.45, 1.64, -3.41], "Si160": [2.86, 0.72, 2.59], "Si164": [-2.95, -2.43, -1.1], "Si184": [-2.71, 1.63, 2.43], "O218": [-2.31, -2.14, -2.57]}}, "change of HSE06's formation energy in a cell of twice the area, eV": -0.13, "higher_forms_without_the_electronic_search": {"r²SCAN": [{"eV_higher": 0.24, "net_spin_moment_mu_B": 1, "new_bonds_angstrom": {"Si173–O219": 1.82}}, {"eV_higher": 0.46, "net_spin_moment_mu_B": 1, "new_bonds_angstrom": {"Si173–O219": 1.82}}, {"eV_higher": 1.09, "net_spin_moment_mu_B": 1, "new_bonds_angstrom": {"Si167–O189": 1.94}}]}}, {"charge": "0", "formation_energy_eV": {"HSE06": 5.02, "HISS": 5.45, "r²SCAN": 5.21}, "in_HSE06": {"net_spin_moment_mu_B": 0, "atoms": [{"atom": "Si173", "bonds_angstrom": {"O221": 1.622, "O148": 1.623, "O231": 1.632, "Si167": 2.418}, "bond_angles_degrees": [104.0, 107.3, 108.9, 109.0, 112.7, 114.4], "iao_charge": 1.41, "iao_charge_in_the_clean_stack": 1.86}, {"atom": "Si167", "bonds_angstrom": {"O204": 1.612, "O234": 1.625, "O202": 1.64, "Si173": 2.418}, "bond_angles_degrees": [100.9, 109.4, 109.8, 110.5, 112.4, 113.2], "iao_charge": 1.4, "iao_charge_in_the_clean_stack": 1.86}], "distances_across_the_defect_angstrom": {"Si173–Si167": 2.42}, "new_bonds_angstrom": {"Si167–Si173": 2.42}, "largest_move_of_a_host_atom_angstrom": {"within 5 Å": 0.43, "beyond": 0.17}, "localised_orbitals": [{"eV": 0.04, "spin": "both", "filling": 1.0, "share_on_the_near_atoms": 0.61, "largest_shares": {"Si167": 0.15, "Si173": 0.15, "O230": 0.1, "O148": 0.06}}], "included_correction_for_periodic_images_eV": 0.0, "near_atoms_angstrom": {"Si173": [-1.19, -0.06, 0.08], "Si167": [1.21, -0.37, 0.06], "O148": [-1.61, 0.88, -1.18], "O202": [1.83, 0.04, -1.41], "O221": [-1.75, 0.74, 1.37], "O234": [1.95, 0.48, 1.23], "O231": [-2.0, -1.47, -0.07], "O204": [1.65, -1.92, 0.16], "O253": [0.32, -1.65, -2.6], "Si182": [-1.21, 2.16, -2.05], "Si186": [1.71, -0.81, -2.79], "O149": [-0.19, 3.15, -1.27], "O210": [-0.46, 1.64, -3.38], "Si160": [2.85, 0.7, 2.55], "Si184": [-2.67, 1.6, 2.37], "Si164": [-2.91, -2.39, -1.06], "O218": [-2.32, -2.15, -2.57]}}, "change of HSE06's formation energy in a cell of twice the area, eV": -0.14}], "to_add_to_HSE06's_formation_energies_eV": {"with O from amorphous SiO₂ that is in equilibrium with the element Si": -4.29}, "agreement_of_the_functionals": {"formation_energies_of_one_sign": "3 of 3"}, "run_times": ["r²SCAN relaxation in our DFT code, 12 runs (260 to 261 atoms): 95 to 954 s each on 16 vCPUs (AMD EPYC, AMD EPYC 9755, AMD EPYC 9R45, Intel Xeon).", "search of the defect's forms with the learned potential PET-MAD, 2 runs (260 atoms): 193 to 535 s each on 16 vCPUs (AMD EPYC, Intel Xeon).", "r²SCAN single point with a search for lower states in our DFT code, 4 runs (260 to 261 atoms): 261 to 876 s each on 16 vCPUs (AMD EPYC, Intel Xeon).", "r²SCAN rough single points on the proposed forms in our DFT code, 4 runs (260 atoms): 190 to 634 s each on 16 vCPUs (AMD EPYC, Intel Xeon).", "relaxations with a learned potential, and not DFT, 6 runs (260 atoms): 4 to 13 s each on one shared H100.", "HSE06 relaxation in our DFT code, 5 runs (260 to 261 atoms): 481 to 703 s each on 32 vCPUs (AMD EPYC, AMD EPYC 9755, Intel Xeon).", "HSE06 single point with a search for lower states in our DFT code (261 atoms): 63 s on one H200.", "HSE06 single point with a search for lower states in our DFT code, 3 runs (260 atoms): 1,489 to 3,347 s each on 32 vCPUs (AMD EPYC, Intel Xeon).", "HISS single point with a search for lower states in our DFT code, 3 runs (260 atoms): 67 to 77 s each on one H100.", "HISS single point with a search for lower states in our DFT code (261 atoms): 75 s on one H200.", "TASK single point with a search for lower states in our DFT code, 3 runs (260 atoms): 18 to 19 s each on one H100.", "TASK single point with a search for lower states in our DFT code (261 atoms): 414 s on 16 vCPUs (AMD EPYC).", "HSE06 single point with a search for lower states in our DFT code, 2 runs (260 atoms): 61 to 84 s each on one H100.", "r²SCAN relaxation in our DFT code (261 atoms): 14 s on one H100.", "HSE06 relaxation in our DFT code (522 atoms): 42 s on one H200.", "HSE06 relaxation in our DFT code, 3 runs (521 atoms): 64 to 128 s each on one H100."]}